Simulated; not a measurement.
{"formula": "Mg4TeSe3", "space_group": "R3m", "property": "point defect", "of": {"defect": "Mn on Mg's site", "site": ["Mg", "3a", 0, 0, 0]}, "method": {"name": "HSE06 supercell at one k-point, with the atoms held where r²SCAN+rVV10 left them after a search in PBEsol, and corrected for its size", "program": "VASP 6.6.1, with our DFT code for the band gap and the permittivities, and pydefect 0.10.1 for the correction", "known_error": "Twelve levels of V to Ni in five semiconductors, none an oxide or halide, lay 0.2 eV too near the valence band on average and up to 0.75."}, "notes": ["Charges from +3 to −1 were calculated, in a supercell of 56 atoms whose images lie 11.3 Å apart. There, at one mean-value k-point, away from Γ, VASP relaxed 31 defect structures with PBEsol, and then, with r²SCAN+rVV10, the best at each charge that the defect held. A relaxation stops, often at its first step in the second functional, once it is predicted to gain under 4 meV more in the first or 8 meV in the second, and that gain is counted. One that runs out of steps may have up to 50 meV left. The size correction (after Kumagai and Oba) uses a static permittivity of 6.9. Of three sites it is on the one that is lowest at a charge of +3, by 0.46 and 0.91 eV in PBEsol. Its other charges were started only there, and on another site its levels may differ. Of the four sites that Mg has, only three were calculated.", "Where Mn has a partly filled d or f shell, its levels are less sure, since its structures and spins come from semilocal functionals, and a hybrid too can misplace such a shell.", "Only the nearest neighbours are listed, so longer bonds may be left out.", "The remaining notes are on the crystal's structure and ground state.", "The gap in r²SCAN+rVV10 is typically 20 to 30% too narrow, by our tests.", "With spin–orbit coupling a gap in r²SCAN+rVV10 is usually too narrow, so it needn't be nearer the real one than the gap without."], "caution": "Some of these results are doubtful; see the notes after them.", "structure": {"cell": {"a": 4.278, "c": 42.023}, "sites": [["Mg", "3a", 0, 0, 0], ["Mg", "3a", 0, 0, 0.2403], ["Mg", "3a", 0, 0, 0.4936], ["Mg", "3a", 0, 0, 0.7467], ["Te", "3a", 0, 0, 0.3065], ["Se", "3a", 0, 0, 0.0611], ["Se", "3a", 0, 0, 0.5547], ["Se", "3a", 0, 0, 0.8078]], "relaxed_in": "r²SCAN+rVV10", "starting_structure": "a calculated one, made by putting other elements into a structure from the Materials Project or the Crystallography Open Database and relaxing it with the learned potential PET-OMat"}, "values": {"host_band_gap_eV": 2.46, "stable_charges": [0], "transition_levels": []}, "ground_state": {"method": "r²SCAN+rVV10", "program": "our DFT code", "energy_above_hull_meV_per_atom": 37, "magnetic_order": "none"}, "notes_on_the_results": {"notes": ["VASP then ran HSE06 on two of the defect's structures and on the perfect cell, with the atoms held. Those are the states that were stable in r²SCAN or might become so, with any other spin that lay lowest in PBEsol but that neither of the two could hold, and the hybrid hasn't tested any other charge. The valence-band top is the perfect cell's highest level, moved by r²SCAN's step from its k-point to the true top, and the gap of 2.5 eV is HSE06's by our DFT code. These values leave out spin–orbit coupling, which narrows the ground state's gap by 0.27 eV.", "The defect is neutral at every Fermi level, with no level found in the gap. No positive state was found to be stable in the gap (though the crossing (+1/0) lies only 0.05 eV inside the valence band). No negative state was found to be stable in the gap.", "Counting from the valence-band top, the study from r²SCAN+rVV10's energies, in the same gap, has (+1/0) at 0.14 eV.", "At a charge of 0, with five unpaired electrons and 99% of the atoms' spin on one Mn, it has 1 Se at 2.54 Å and 3 Te at 2.71 Å, where Mg had 1 Se at 2.57 Å and 3 Te at 2.72 Å.", "HSE06 often makes so wide a gap too narrow, by a few tenths of an eV or, in the widest, by over 2 eV, so levels may lie further from one edge or both than is given, and one just inside the true gap may be missed."]}, "run_times": {"this_property": ["Our DFT code, r²SCAN single point, 2 runs (8 atoms): 5 s (49 k-points) and 6 s (196 k-points) on 4 vCPUs (AMD EPYC 9R45).", "Our DFT code, r²SCAN single point with band energies, 3 runs (8 atoms): from 6 s (49 k-points, bands at 8 k-points) to 15 s (49 k-points, bands at 41 k-points) on 4 vCPUs, summing to 30 s.", "Our DFT code, HSE06 single point with band energies (8 atoms, 49 k-points, bands at 1 k-point): 48 s on 16 vCPUs (Intel Xeon).", "Our DFT code, r²SCAN DFPT Γ-point phonons, permittivity and Born charges with their ground state (8 atoms, 100 k-points, further k-points of its own for the field's response): 5 s on one H100 GPU.", "pydefect, finite-size charge corrections, 31 runs: 2 to 3 s each on 4 vCPUs, summing to 69 s.", "Its runs, timed or not, include those on the perfect crystal, and the semilocal search for the defect's structures."]}}